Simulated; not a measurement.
{"formula": "Sr3TeS2", "space_group": "Immm", "property": "point defect", "of": {"defect": "interstitial Te"}, "method": {"name": "HSE06 supercell at one k-point, with the atoms held where r²SCAN+rVV10 left them after a search in PBEsol, and corrected for its size", "program": "VASP 6.6.1, with our DFT code for the band gap and the permittivities, and pydefect 0.10.1 for the correction"}, "notes": ["Charges from +2 to −2 were calculated, in a supercell of 48 atoms whose images lie 10.8 Å apart. There, at one mean-value k-point, away from Γ, VASP relaxed 42 defect structures with PBEsol, and then, with r²SCAN+rVV10, the best at each charge that the defect held. A relaxation stops, often at its first step in the second functional, once it is predicted to gain under 4 meV more in the first or 8 meV in the second, and that gain is counted. One that runs out of steps may have up to 50 meV left. The size correction (after Kumagai and Oba) uses a static permittivity of 10.6 to 14.2 by axis.", "The remaining notes are on the crystal's structure and ground state.", "The gap in r²SCAN+rVV10 is typically 20 to 30% too narrow, by our tests.", "With spin–orbit coupling a gap in r²SCAN+rVV10 is usually too narrow, so it needn't be nearer the real one than the gap without."], "caution": "Some of these results are doubtful; see the notes after them.", "values": {"host_band_gap_eV": 2.65, "stable_charges": [2, 1, 0, -2], "transition_levels": [{"charges": "+2/+1", "above_valence_band_eV": 0.1, "below_conduction_band_eV": 2.55}, {"charges": "+1/0", "above_valence_band_eV": 0.29, "below_conduction_band_eV": 2.35}, {"charges": "0/-2", "above_valence_band_eV": 2.22, "below_conduction_band_eV": 0.43}]}, "structure": {"cell": {"a": 4.384, "b": 6.296, "c": 13.246}, "sites": [["Sr", "2a", 0, 0, 0], ["Sr", "4i", 0, 0, 0.3176], ["Te", "2d", 0.5, 0, 0.5], ["S", "4j", 0.5, 0, 0.165]], "relaxed_in": "r²SCAN+rVV10", "starting_structure": "a calculated one from the Alexandria database"}, "ground_state": {"method": "r²SCAN+rVV10", "program": "our DFT code", "energy_above_hull_meV_per_atom": 55, "magnetic_order": "none"}, "notes_on_the_results": {"notes": ["VASP then ran HSE06 on seven of the defect's structures and on the perfect cell, with the atoms held. Those are the states that were stable in r²SCAN or might become so, and the hybrid hasn't tested any other charge. The valence-band top is the perfect cell's highest level, moved by r²SCAN's step from its k-point to the true top, and the gap of 2.6 eV is HSE06's by our DFT code. These values leave out spin–orbit coupling, which narrows the ground state's gap by 0.10 eV.", "As the Fermi level rises through the gap, the defect's charge goes from +2 to +1, then 0, then −2. (+2/+1) lies 0.10 eV above the valence-band top and 2.55 eV below the conduction-band bottom. (+1/0) lies 0.29 eV above the valence-band top and 2.35 eV below the conduction-band bottom. (0/−2) lies 2.22 eV above the valence-band top and 0.43 eV below the conduction-band bottom. It takes more than one electron at once (negative U), and there the charge −1 lies 0.34 eV higher.", "Counting from the valence-band top, the study from r²SCAN+rVV10's energies, in the same gap, has (+1/0) at 0.36 eV; (0/−2) at 2.14 eV.", "At a charge of −2, it has 6 Sr at 3.06 to 3.47 Å and 1 S at 3.29 Å, and one S atom has moved 2.9 Å away from it. At a charge of 0, it has 6 Sr at 3.16 to 3.34 Å and 1 S at 3.20 Å, and one S atom has moved 3.3 Å away from it. At a charge of +1, with one unpaired electron and 76% of the atoms' spin on one Te and two S, it has 1 S at 3.18 Å and 6 Sr at 3.21 to 3.35 Å, and one S atom has moved 3.3 Å away from it. At a charge of +2, it has 2 S at 2.58 Å, 1 Te at 2.91 Å and 1 Sr at 3.04 Å, and one Sr atom has moved 1.2 Å away from it.", "That near the valence-band top, and at so high a charge, (+2/+1) may not lie in the gap at all, given the error of the correction for the cell's size. At charges of +2, 0 and −2, twelve of the structures began with this Te exchanged with a nearby S. Low-lying results were relaxed at neighbouring charges too. The promising ones were relaxed with r²SCAN+rVV10 too, and were to count only where they lay over 0.05 eV below the best other structure. In VASP's runs with r²SCAN+rVV10, those led to a lower structure than the rest of the search did, by 0.08 eV at +2, 0.84 eV at −1 and 1.81 eV at −2. At +2 the hybrid was run both on the best of those structures and on the best other one, and took the lower by its own energies. At +2 this Te shares a site with one Sr, 3.04 Å away. At −1 and −2 this Te has taken the place of one S, and lies 0.31 to 0.39 Å from that site. So the defect is there really Te on S's site, with an interstitial S 3.30 Å away. At −2 that S has 4 Sr at 2.66 to 2.75 Å and 2 S at 3.15 Å. No barrier between the forms was calculated, so a higher one may persist, with other levels. Not every stable charge has that form, and a level between two forms holds only in equilibrium, since the atoms have to change places. The distortions that might trap a carrier at −2 were sought only on the Te and the atoms nearest it, which needn't include the displaced S. Once this Te has the site of one S, and that atom lies about 4.8 Å away or more, the two are taken as separate defects, and aren't counted here. In PBEsol such a pair lies below the structure that is counted, by about 0.2 eV at −2, with the S 5.1 Å away. So there, and perhaps at other charges, the defect is only metastable. Once it has parted, its energies, levels and stable charges would be those two defects', and not these.", "Each charge's spin was chosen at a k-point that splits degenerate levels, and in PBEsol unless another came close there, so a higher one may be the true one. Only its likeliest places were calculated, so a lower one may have been missed. At a charge of 0 and +1 it has pushed one S so far that it may have taken that atom's site, and left that atom as the interstitial. The two may then cost less apart. Only the nearest neighbours are listed, so longer bonds may be left out.", "The charge +1 is stable by only 0.09 eV, which is within this method's error, so it may not be stable at all. HSE06 often makes so wide a gap too narrow, by a few tenths of an eV or, in the widest, by over 2 eV, so levels may lie further from one edge or both than is given, and one just inside the true gap may be missed."], "on_the_method": {"known_error": "This sort of defect wasn't checked systematically, but donors' levels deeper than 0.1 eV were 0.3 eV from measured ones on average, and anion vacancies' 0.5 eV."}}, "run_times": {"this_property": ["Our DFT code, r²SCAN single point, 2 runs (6 atoms): 6 s (48 k-points) and 10 s (192 k-points) on 4 vCPUs (AMD EPYC).", "Our DFT code, r²SCAN single point with band energies, 3 runs (6 atoms): from 8 s (48 k-points, bands at 24 k-points) to 13 s (48 k-points, bands at 78 k-points) on 4 vCPUs, summing to 31 s.", "Our DFT code, HSE06 single point with band energies (6 atoms, 48 k-points, bands at 2 k-points): 45 s on 16 vCPUs (Intel Xeon).", "Our DFT code, r²SCAN DFPT Γ-point phonons, permittivity and Born charges with their ground state (6 atoms, 72 k-points, further k-points of its own for the field's response): 37 s on 16 vCPUs (Intel Xeon).", "pydefect, finite-size charge corrections, 49 runs: 1 to 5 s each on 4 vCPUs, summing to 2.3 min.", "Its runs, timed or not, include those on the perfect crystal, and the semilocal search for the defect's structures."]}}